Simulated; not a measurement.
{"material": "amorphous SiO₂/largely crystalline HfO₂ with an oxide layer of 50% Ge and 50% Lu", "family": "dipole layers between amorphous silica and largely crystalline hafnia", "design": {"dopant": "Ge", "codopant": "Lu", "share": 50}, "added_cations_1e14_per_cm2": {"Ge": 3.63, "Lu": 3.63}, "method": "Learned potentials made this structure. NEP89 quenched the two films, and PET-MAD relaxed them, and then, with every mass set to 25 u, melted the middle of the stack at 5000 K, held it at 3200 K for 4.5 ps, cooled it to 1400 K in 9 ps and then to 100 K, and relaxed it. r²SCAN at 500 eV (PAW, Γ point, dipole correction) then relaxed it for up to 12 steps, towards 0.12 eV/Å. Atoms tagged 0 stayed where the potentials put them, and those tagged 2 moved as one body. The undoped stacks' and crystalline oxides' values were calculated beforehand in the DFT code, with the same PAW files. A threshold shift is the vacuum step of a blank, which is the same stack with a layer of HfO₂, less this stack's.", "check_against_measurements": "This method missed its check: for six elements, differences between mean shifts were 0.32 V off, where 0.25 was allowed and predicting no change gives 0.44. That supports a large change's direction, and not its size. The other quantities are unchecked. No measured shift was compared for Ge. No measured shift was compared for Lu.", "limits": "There is no silicon channel, gate metal or fixed charge, and the layer was put at the interface by hand. The potentials have no explicit long-range electrostatics. PET-MAD's energies favour large dipoles more than r²SCAN's do, so it probably exaggerates differences between layers. The slab's free faces can set its gap. The melt's height is fixed by an assumed volume for each oxide, which the added thickness mostly repeats.", "note": "This is one small glass. Its step scatters from glass to glass by 0.6 to 1.2 V, depending on the layer, so only the mean of many is a prediction. A state's shares are as the DFT code divides it among the atoms, and another division would give other shares.", "zero_of_the_shifts": "The blank only adds HfO₂ to HfO₂, which should shift nothing, yet its vacuum step lies 0.26 ± 0.05 V from that of the stack with no layer, for an unknown cause. So the zero of these shifts is unsure by about that much, and those from the blank were mostly more negative than the measured ones. This layer's mean shift is negative from the blank and positive from the stack with no layer, so the calculation doesn't show which way it moves a threshold.", "threshold_shift_of_all_cells_V": {"mean": -0.124, "standard_error": 0.075, "cells": 124, "mean_from_the_stack_with_no_layer": 0.142}, "r2SCAN": {"vacuum_step_hafnia_less_silica_eV": -1.998, "slab_gap_eV": 3.839, "highest_filled_state_shares": {"O": 0.93, "Si": 0.0, "Hf": 0.02, "Ge": 0.01, "Lu": 0.03}, "lowest_empty_state_shares": {"O": 0.39, "Si": 0.0, "Hf": 0.6, "Ge": 0.01, "Lu": 0.0}, "threshold_shift_V": 0.703, "largest_force_left_eV_per_angstrom": 0.103, "dopants": {"Ge": {"effective_coordination_number": 4.08, "oxygen_bond_angstrom": 1.77, "share_of_its_oxygens_on_Si": 0.12, "share_of_its_oxygens_on_Hf": 0.81}, "Lu": {"effective_coordination_number": 5.46, "oxygen_bond_angstrom": 2.227, "share_of_its_oxygens_on_Si": 0.3, "share_of_its_oxygens_on_Hf": 0.65}}, "Si_O_Si_bridges": 42, "oxygens_on_one_Si": 12, "O_O_bonds": 0}, "structure_from_the_learned_potentials": {"cell_angstrom": [10.5, 10.5, 29.0], "elements": "O O Si O O O O Si O O O Si O O O Si O Si Si O O O O O O O Si O Si Si O O O Si O O Si O Si O Si O O O O Si O O Si O Si O O O O Si O O Si O O Si Si O O Si Si O Si Si O O O O Hf O O O O O O O O O Hf Hf O Hf Hf O O Hf O Hf O O O Hf O Hf Hf O O O O O O Hf Hf O O O Hf Hf O O Hf O Hf O O Hf O O O Hf O O O O Hf Hf O Hf O O O Hf O O O O Hf Hf O Ge Lu O Lu O O Ge Lu O O Ge Lu O O O O O Ge O O O", "tags": "1000100110000110010010110010011010101111100110011111001110000100111100112212111222122212111221121121212122212211121212112222122111122211211121211111111111111111111111", "positions_angstrom": [[6.316, 8.522, 9.809], [10.329, 9.98, 5.401], [3.38, 1.358, 6.104], [6.757, 5.049, 8.298], [0.479, 9.692, 10.086], [6.169, 8.656, 5.601], [4.841, 9.188, 7.783], [3.884, 8.153, 11.728], [5.445, 2.916, 15.03], [3.032, 5.545, 5.176], [8.821, 7.913, 5.477], [7.364, 7.682, 6.144], [7.902, 3.769, 6.329], [8.701, 7.448, 10.212], [2.417, 2.519, 9.915], [0.332, 0.782, 6.219], [10.494, 8.426, 7.509], [3.829, 2.246, 9.179], [10.331, 9.633, 8.598], [9.469, 2.91, 8.325], [8.961, 4.892, 10.266], [4.723, 3.605, 8.925], [4.759, 6.519, 8.623], [3.905, 1.622, 12.966], [10.488, 4.592, 6.621], [1.016, 7.548, 5.21], [9.967, 3.851, 9.574], [3.54, 8.05, 5.838], [9.413, 3.357, 6.764], [4.884, 6.851, 16.391], [7.351, 4.65, 14.992], [0.295, 0.471, 7.823], [10.436, 2.826, 10.696], [10.304, 8.426, 5.879], [1.949, 4.536, 14.896], [1.853, 0.997, 5.784], [0.071, 10.338, 11.548], [7.845, 1.0, 14.36], [4.592, 0.73, 11.816], [5.368, 4.991, 13.273], [1.43, 2.505, 11.202], [9.912, 2.078, 5.897], [6.963, 6.157, 5.841], [5.575, 5.187, 10.732], [0.773, 4.725, 9.084], [3.625, 4.202, 5.942], [1.872, 6.428, 7.341], [1.212, 1.004, 11.858], [7.822, 8.377, 9.216], [3.744, 8.326, 10.102], [5.388, 5.083, 9.158], [9.014, 0.443, 11.54], [3.558, 1.579, 7.711], [3.666, 2.724, 5.252], [6.189, 0.672, 12.362], [4.919, 8.122, 9.03], [4.07, 9.722, 12.17], [4.324, 0.111, 5.637], [2.386, 6.914, 5.858], [5.187, 4.408, 6.31], [7.48, 7.823, 7.744], [8.887, 6.192, 11.253], [4.714, 9.126, 6.182], [2.556, 3.998, 7.166], [0.067, 9.23, 12.685], [5.749, 4.448, 14.752], [5.955, 5.94, 12.106], [1.887, 3.594, 12.307], [6.7, 4.818, 6.687], [1.29, 4.928, 7.577], [10.129, 6.36, 12.289], [8.716, 9.694, 8.93], [6.432, 5.717, 23.76], [1.182, 8.471, 21.999], [3.018, 8.264, 18.044], [1.174, 5.743, 21.808], [9.555, 9.565, 15.432], [9.985, 6.39, 19.955], [2.204, 6.368, 17.639], [4.686, 8.473, 21.987], [4.684, 0.498, 21.802], [6.432, 0.467, 23.755], [0.922, 6.912, 14.792], [2.93, 5.718, 23.754], [9.935, 9.591, 22.297], [8.18, 1.754, 23.392], [6.193, 4.522, 20.132], [8.181, 7.003, 23.389], [4.78, 0.537, 19.633], [8.391, 9.859, 17.878], [3.022, 9.98, 20.192], [4.682, 1.756, 23.386], [4.681, 3.222, 21.997], [0.944, 5.546, 16.312], [7.047, 4.556, 17.558], [9.932, 8.156, 23.824], [3.147, 7.208, 19.907], [8.746, 2.994, 14.717], [6.43, 8.158, 23.811], [4.514, 5.732, 19.763], [4.682, 7.008, 23.381], [6.372, 1.906, 19.206], [6.43, 2.908, 23.821], [3.376, 1.002, 15.534], [1.178, 3.219, 21.996], [9.929, 5.714, 23.76], [8.188, 8.468, 21.999], [10.236, 2.887, 17.739], [9.927, 4.338, 22.289], [9.928, 2.906, 23.817], [4.83, 5.39, 15.744], [9.665, 4.343, 16.183], [9.474, 7.863, 18.848], [2.928, 4.339, 22.289], [0.056, 1.308, 18.989], [2.935, 8.157, 23.81], [1.114, 10.265, 19.6], [9.935, 0.465, 23.768], [9.954, 8.06, 14.18], [4.866, 6.817, 18.07], [2.929, 2.907, 23.816], [2.935, 9.59, 22.286], [8.187, 0.492, 21.811], [4.683, 5.743, 21.804], [9.77, 9.567, 20.182], [1.18, 1.754, 23.388], [2.936, 0.466, 23.753], [8.798, 1.796, 16.538], [2.0, 10.148, 17.68], [10.469, 2.46, 14.166], [8.051, 6.054, 16.456], [6.432, 4.339, 22.291], [8.178, 3.214, 21.997], [1.179, 7.005, 23.388], [2.961, 4.597, 20.097], [1.374, 2.264, 16.669], [8.179, 5.742, 21.808], [1.399, 6.003, 19.581], [9.864, 6.821, 17.125], [4.664, 9.585, 18.189], [1.177, 0.496, 21.808], [8.492, 6.965, 14.751], [6.438, 9.591, 22.286], [6.532, 8.9, 17.808], [6.575, 10.278, 16.203], [7.865, 1.267, 12.535], [8.329, 0.777, 19.62], [7.619, 7.292, 18.381], [1.577, 5.7, 13.007], [5.273, 7.398, 12.158], [3.728, 7.928, 16.134], [8.344, 0.12, 16.055], [2.053, 2.487, 14.261], [8.71, 3.011, 19.213], [6.378, 7.476, 16.198], [7.058, 3.552, 18.933], [5.314, 0.95, 14.645], [0.714, 4.495, 18.341], [1.056, 8.279, 18.892], [2.702, 7.278, 12.325], [6.514, 9.845, 19.938], [7.999, 2.963, 12.771], [2.684, 1.184, 17.109], [7.549, 6.1, 12.155], [4.575, 1.23, 10.26], [3.65, 1.72, 18.461]]}, "structure_after_r2SCAN": {"cell_angstrom": [10.5, 10.5, 29.0], "elements": "O O Si O O O O Si O O O Si O O O Si O Si Si O O O O O O O Si O Si Si O O O Si O O Si O Si O Si O O O O Si O O Si O Si O O O O Si O O Si O O Si Si O O Si Si O Si Si O O O O Hf O O O O O O O O O Hf Hf O Hf Hf O O Hf O Hf O O O Hf O Hf Hf O O O O O O Hf Hf O O O Hf Hf O O Hf O Hf O O Hf O O O Hf O O O O Hf Hf O Hf O O O Hf O O O O Hf Hf O Ge Lu O Lu O O Ge Lu O O Ge Lu O O O O O Ge O O O", "tags": "1000100110000110010010110010011010101111100110011111001110000100111100112212111222122212111221121121212122212211121212112222122111122211211121211111111111111111111111", "positions_angstrom": [[6.341, 8.477, 9.81], [10.329, 9.98, 5.401], [3.38, 1.358, 6.104], [6.757, 5.049, 8.298], [0.554, 9.656, 10.042], [6.169, 8.656, 5.601], [4.841, 9.188, 7.783], [3.968, 8.16, 11.741], [5.742, 2.855, 14.973], [3.032, 5.545, 5.176], [8.821, 7.913, 5.477], [7.364, 7.682, 6.144], [7.902, 3.769, 6.329], [8.76, 7.435, 10.181], [2.434, 2.501, 9.863], [0.332, 0.782, 6.219], [10.494, 8.426, 7.509], [3.855, 2.239, 9.159], [10.331, 9.633, 8.598], [9.469, 2.91, 8.325], [8.979, 4.871, 10.254], [4.723, 3.605, 8.925], [4.755, 6.521, 8.555], [4.061, 1.647, 12.908], [10.488, 4.592, 6.621], [1.016, 7.548, 5.21], [9.988, 3.834, 9.572], [3.54, 8.05, 5.838], [9.413, 3.357, 6.764], [5.031, 6.784, 16.288], [7.527, 4.682, 14.857], [0.295, 0.471, 7.823], [10.469, 2.804, 10.689], [10.304, 8.426, 5.879], [2.112, 4.481, 14.806], [1.853, 0.997, 5.784], [0.187, 10.303, 11.502], [7.991, 0.945, 14.25], [4.698, 0.725, 11.754], [5.474, 4.926, 13.21], [1.474, 2.483, 11.155], [9.912, 2.078, 5.897], [6.963, 6.157, 5.841], [5.553, 5.268, 10.699], [0.792, 4.71, 9.087], [3.625, 4.202, 5.942], [1.872, 6.428, 7.341], [1.313, 0.98, 11.808], [7.848, 8.359, 9.214], [3.802, 8.292, 10.121], [5.375, 5.095, 9.13], [9.134, 0.383, 11.489], [3.558, 1.579, 7.711], [3.666, 2.724, 5.252], [6.313, 0.642, 12.243], [4.944, 8.105, 9.012], [4.166, 9.734, 12.158], [4.324, 0.111, 5.637], [2.386, 6.914, 5.858], [5.187, 4.408, 6.31], [7.48, 7.823, 7.744], [8.945, 6.181, 11.223], [4.714, 9.126, 6.182], [2.556, 3.998, 7.166], [0.231, 9.196, 12.629], [5.928, 4.405, 14.673], [6.012, 5.951, 12.081], [1.983, 3.561, 12.239], [6.7, 4.818, 6.687], [1.29, 4.928, 7.577], [10.206, 6.338, 12.238], [8.723, 9.694, 8.944], [6.623, 5.622, 23.626], [1.373, 8.376, 21.865], [3.197, 8.209, 17.948], [1.365, 5.648, 21.674], [9.784, 9.586, 15.34], [10.171, 6.338, 19.845], [2.391, 6.294, 17.546], [4.877, 8.378, 21.853], [4.876, 0.403, 21.668], [6.624, 0.372, 23.621], [1.068, 6.844, 14.72], [3.121, 5.624, 23.62], [10.126, 9.496, 22.163], [8.371, 1.659, 23.258], [6.368, 4.427, 20.008], [8.372, 6.908, 23.255], [4.955, 0.466, 19.51], [8.558, 9.809, 17.755], [3.204, 9.878, 20.058], [4.873, 1.661, 23.252], [4.872, 3.127, 21.863], [1.115, 5.489, 16.221], [7.172, 4.517, 17.424], [10.123, 8.061, 23.69], [3.332, 7.126, 19.814], [8.849, 2.966, 14.612], [6.621, 8.063, 23.677], [4.687, 5.655, 19.634], [4.873, 6.913, 23.247], [6.535, 1.826, 19.05], [6.621, 2.813, 23.687], [3.588, 0.982, 15.457], [1.369, 3.124, 21.862], [10.12, 5.619, 23.626], [8.379, 8.373, 21.865], [10.396, 2.833, 17.612], [10.118, 4.243, 22.155], [10.12, 2.811, 23.683], [4.992, 5.307, 15.683], [9.812, 4.308, 16.087], [9.654, 7.803, 18.732], [3.12, 4.244, 22.155], [0.227, 1.253, 18.866], [3.126, 8.062, 23.676], [1.295, 10.21, 19.468], [10.126, 0.37, 23.634], [10.139, 8.044, 14.124], [5.038, 6.787, 17.968], [3.12, 2.812, 23.682], [3.126, 9.495, 22.151], [8.378, 0.397, 21.677], [4.874, 5.648, 21.67], [9.958, 9.504, 20.055], [1.371, 1.659, 23.254], [3.127, 0.371, 23.619], [8.932, 1.764, 16.429], [2.176, 10.09, 17.552], [10.584, 2.475, 14.078], [8.233, 6.026, 16.341], [6.623, 4.244, 22.157], [8.369, 3.12, 21.863], [1.37, 6.91, 23.254], [3.148, 4.515, 19.975], [1.535, 2.202, 16.55], [8.37, 5.647, 21.673], [1.577, 5.935, 19.464], [10.056, 6.774, 17.023], [4.841, 9.547, 18.053], [1.368, 0.401, 21.673], [8.622, 7.037, 14.694], [6.63, 9.496, 22.152], [6.698, 8.841, 17.669], [6.753, 10.202, 16.075], [7.983, 1.239, 12.438], [8.51, 0.712, 19.488], [7.806, 7.244, 18.247], [1.68, 5.663, 12.926], [5.344, 7.411, 12.223], [3.868, 7.857, 16.033], [8.515, 0.085, 15.942], [2.187, 2.438, 14.174], [8.862, 2.95, 19.069], [6.512, 7.419, 16.082], [7.208, 3.48, 18.772], [5.504, 0.904, 14.526], [0.876, 4.428, 18.241], [1.239, 8.218, 18.77], [2.775, 7.295, 12.332], [6.689, 9.773, 19.824], [8.101, 2.935, 12.677], [2.854, 1.138, 17.01], [7.604, 6.106, 12.115], [4.624, 1.215, 10.206], [3.774, 1.654, 18.398]]}, "run_times": ["melt and quench of 2 cells with the learned potential PET-MAD, 64 runs (166 atoms): 2,081 to 5,269 s each on 4 vCPUs (AMD EPYC, Intel Xeon).", "r²SCAN relaxation, 128 runs (166 atoms): 111 to 739 s each on 16 vCPUs (AMD EPYC, Intel Xeon).", "HSE06 single point, 4 runs (166 atoms): 415 to 2,049 s each on 16 vCPUs (AMD EPYC, Intel Xeon)."]}